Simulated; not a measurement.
{"formula": "LaO(O2)", "space_group": "Cmcm", "property": "electric field gradients and quadrupole couplings", "method": {"name": "r²SCAN", "program": "dft", "known_error": "In our tests on 74 crystals, none a known magnet or with a U, 83 quadrupole couplings lay typically 10% from the measured ones, but small ones can be far off, and in four salts with nearly degenerate d orbitals Fe's Mössbauer splittings were mostly 1.6 to 3 times too large."}, "notes": ["The gradients are for atoms at rest. Vzz is the tensor's principal value of largest size. A coupling is the size of eQVzz/h, for the isotope's tabulated quadrupole moment Q (Stone, IAEA, INDC(NDS)-0833, 2021). A site's number counts its element's sites in the structure's order.", "The gradients are those of the magnetic state, whose order, uneven filling of the orbitals or slight distortion can give a site a gradient or an asymmetry that the structure's symmetry forbids. Where it makes a site's atoms differ, the largest is given. An NQR line leaves out the hyperfine field of that order, which would split it.", "The remaining notes are on the crystal's structure and ground state.", "Where the moments lie on non-metals, the gap in r²SCAN can be far narrower than a hybrid functional's.", "r²SCAN can choose the wrong magnetic order, or give one to a crystal that really has none."], "caution": "Some of these results are doubtful; see the notes after them.", "values": {"sites": {"La": {"Vzz_1e21_V_per_m2": 8.96, "asymmetry": 0.8, "Vzz_axis": "along b", "isotope": "139La", "quadrupole_coupling_size_MHz": 44.6, "highest_NQR_line_MHz": 8.9}, "O1": {"Vzz_1e21_V_per_m2": -0.7, "asymmetry": 0.4, "isotope": "17O", "quadrupole_coupling_size_MHz": 0.432, "highest_NQR_line_MHz": 0.126}, "O2": {"Vzz_1e21_V_per_m2": 22.9, "asymmetry": 0.04, "isotope": "17O", "quadrupole_coupling_size_MHz": 14.2, "highest_NQR_line_MHz": 4.25}}}, "structure": {"cell": {"a": 4.089, "b": 12.915, "c": 4.079}, "sites": [["La", "4c", 0, 0.1538, 0.25], ["O", "4c", 0, 0.741, 0.25], ["O", "8g", 0.1614, 0.4429, 0.25]], "relaxed_in": "r²SCAN", "starting_structure": "a calculated one from the Alexandria database"}, "ground_state": {"method": "r²SCAN", "program": "dft", "energy_above_hull_meV_per_atom": 59, "magnetic_order": "antiferromagnetic", "kind_of_order_is_decided_in_this_method": false}, "notes_on_the_results": {"notes": ["Where the asymmetry is near 1, Vzz's sign and axis say little.", "The remaining notes are on the crystal's structure and ground state.", "The crystal's relaxation began in space group P2_1/m with 8 atoms in the primitive cell, and ended within 0.03 Å of the higher symmetry of space group Cmcm.", "The magnetic order is undecided, since the lowest states are too close to rank with confidence.", "The gap depends on the order: in r²SCAN and on the same k-points, another state, with a net moment of 1.0 μB per formula unit, has a gap that is 0.27 eV narrower."]}, "run_times": {"this_property": ["r²SCAN single point with electric field gradients (16 atoms, 200 k-points, spin-polarised): 13 s on 16 vCPUs (AMD EPYC)."]}}